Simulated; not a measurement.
{"formula": "Cs2CuNiCl6", "space_group": "I4/mmm", "property": "Bader charges", "method": {"name": "r²SCAN+U+rVV10 (U = 3 eV on Cu and 2.4 eV on Ni), with Bader's analysis of the density", "program": "our DFT code", "known_error": "In our tests on over 100 crystals, our DFT code's and VASP's mean charges of an element differed by 0.01 e in the median, and by about 0.3 e at most, in perchlorates, where our DFT code's match a calculation with all the electrons."}, "notes": ["A Bader charge is not an oxidation state: in a salt it's usually smaller, and in an alloy it also counts how the atoms share the space.", "Our own script averages the atoms' charges, and gives any maximum of the density on a bond between two like atoms of a non-metal or metalloid to those atoms.", "The remaining notes are on the crystal's structure and ground state.", "In our tests on five chlorides and bromides, the gap in r²SCAN with a U was up to 1.5 eV too narrow.", "r²SCAN+U+rVV10 can choose the wrong magnetic order, or give one to a crystal that really has none.", "Where Cu is beyond divalent, the gap and the moments can be false: r²SCAN with a U gave both to LaCuO₃, whose films are paramagnetic metals (Wang et al., arXiv:2504.07369, 2025)."], "caution": "The crystal's structure or ground state is in some doubt; see the notes after the results.", "values": {"mean_charges_e": {"Cs": 0.86, "Cu": 1.0, "Ni": 1.18, "Cl": -0.65}, "mean_basin_volumes_Å3": {"Cs": 32.8, "Cu": 11.6, "Ni": 10.7, "Cl": 26.5}}, "structure": {"cell": {"a": 6.865, "c": 10.484}, "sites": [["Cs", "4d", 0, 0.5, 0.25], ["Cu", "2a", 0, 0, 0], ["Ni", "2b", 0, 0, 0.5], ["Cl", "4e", 0, 0, 0.2822], ["Cl", "8h", 0.2384, 0.2384, 0]], "relaxed_in": "r²SCAN+U+rVV10 (U = 3 eV on Cu and 2.4 eV on Ni)", "starting_structure": "a calculated one from the Alexandria database"}, "ground_state": {"method": "r²SCAN+U+rVV10", "program": "our DFT code", "energy_above_hull_meV_per_atom": 50, "magnetic_order": "antiferromagnetic", "kind_of_order_is_decided_in_this_method": false}, "notes_on_the_results": {"notes": ["The remaining notes are on the crystal's structure and ground state.", "The crystal's relaxation moved far from the starting structure.", "Against the structure on which the magnetic orders were first compared, the lowest one's relaxation strains the crystal by up to 4.9% and shifts atoms by up to 0.23 Å."]}, "run_times": {"this_property": ["Our DFT code, r²SCAN+U+rVV10 single point with Bader charges (20 atoms, 192 k-points, spin-polarised): 75 s on 16 vCPUs (Intel Xeon)."]}}